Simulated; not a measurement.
{"formula": "Y3CuSiS7", "space_group": "P6_3", "property": "point defect", "of": {"defect": "Al on Si's site"}, "method": {"name": "r²SCAN supercell at one k-point, searched from several starting structures in PBEsol, corrected for its size, and set against HSE06's band edges", "program": "VASP 6.6.1, with our DFT code for the band edges and the permittivity, and pydefect 0.10.1 for the correction", "known_error": "Twenty-four acceptors' levels were 0.26 eV from measured ones on average, and mostly too deep, and localised holes were up to 0.8 eV too deep; formation energies were 0.5 eV off for Schottky and Frenkel pairs, nearly all in halides, and a like calculation of neutral oxygen vacancies was 0.8 eV off."}, "notes": ["Charges from +1 to −1 were calculated, in a supercell of 48 atoms whose images lie 9.9 Å apart. There, at one mean-value k-point, away from Γ, VASP relaxed ten defect structures with PBEsol, and then, with r²SCAN, the best at each charge that the defect held. A relaxation stops, often at its first step in the second functional, once it is predicted to gain under 4 meV more in the first or 8 meV in the second, and that gain is counted. One that runs out of steps may have up to 50 meV left. The size correction (after Kumagai and Oba) uses a static permittivity of 14.5 to 17.0 by axis.", "The remaining notes are on the crystal's structure and ground state.", "r²SCAN puts Cu's and Ag's filled d levels too high, so such a compound's gap is typically 0.6 to 1.1 eV too narrow, and can close."], "caution": "Some of these results are doubtful; see the notes after them.", "structure": {"cell": {"a": 9.887, "c": 5.704}, "sites": [["Y", "6c", 0.1291, 0.3574, 0], ["Cu", "2a", 0, 0, 0.4558], ["Si", "2b", "1/3", "2/3", 0.5892], ["S", "2b", "1/3", "2/3", 0.2209], ["S", "6c", 0.0941, 0.2565, 0.4713], ["S", "6c", 0.1072, 0.5835, 0.7375]], "relaxed_in": "r²SCAN", "starting_structure": "a calculated one from the Materials Project"}, "values": {"host_band_gap_eV": 2.75, "stable_charges": [0, -1], "further_charges_may_be_stable": true, "transition_levels": [{"charges": "0/-1", "above_valence_band_eV": 0.4, "below_conduction_band_eV": 2.35, "kind": "hole localised at the defect"}], "formation_energy_with_fermi_level_at_valence_band_top_eV": {"+1": 1.11, "0": 0.9, "-1": 1.3}, "formation_energy_with_fermi_level_in_mid_gap_eV": -0.08, "growth_for_these_energies": {"favours_the_defect": "most", "chemical_potentials_from_elements_at_0_K_eV": {"Al": -3.25, "Si": -2.56}, "in_equilibrium_with": ["elemental S", "solid Y₂S₃ (structure by analogy)", "solid CuAlS₂ from the Materials Project"]}, "unpaired_electrons": {"0": 1, "-1": 0}}, "ground_state": {"method": "r²SCAN", "program": "our DFT code", "energy_above_hull_meV_per_atom": 0, "magnetic_order": "none"}, "notes_on_the_results": {"notes": ["Aligned by the mean electrostatic potential, HSE06's valence-band top lies 0.52 eV below r²SCAN's, and its conduction-band bottom 0.15 eV above r²SCAN's, whose gap is 2.08 eV with the supercell's settings. Unless it is said below, a deep level stays put while those edges move, so its depth changes by that edge's shift.", "At the level (0/−1) the hole is localised on a single Cu (one with 3 S neighbours). Its energy is taken from the orbital that it empties, in the distorted cell with that orbital filled, since r²SCAN would spread it out, and moves with the valence-band top from r²SCAN to HSE06. In our tests holes that spread this far over their neighbours came out 0.2 to 0.3 eV too deep in a cell of the usual size. It isn't known whether the defect can turn positive, since no starting structure put a second hole into the first one's distortion.", "At a charge of −1, it has 4 S at 2.19 to 2.24 Å, where Si had 4 S at 2.10 to 2.13 Å. At a charge of 0 the defect has the localised hole. 41% of its orbital is on one Cu, with 27% in all on three S nearby. The Cu's 3 bonds to S, of 2.22 Å, shorten by between 0.00 and 0.03 Å.", "At a charge of +1 it or the atoms near it can rearrange, but the best such structure that was found misses being stable by 0.22 eV where it comes nearest: it has 4 S at 2.18 to 2.33 Å, where Si had 4 S at 2.10 to 2.13 Å (of which 1 S is now 3.02 Å away), and lies 1.1 Å off the site, and one S atom has moved 1.1 Å off its site, and two S have formed a bond of 2.13 Å.", "The following capture's numbers are only for information, and aren't settled, since the carrier is loosely trapped, and in GaN such a one's emission came out 0.8 eV too low. At a charge of 0 the defect can capture an electron from the conduction-band bottom, which frees 2.35 eV. The atoms then move, by 1.8 amu^½ Å in mass-weighted distance, and give 0.28 eV to phonons, so the emission peaks at 2.07 eV. Of that relaxation, 0.13 eV is the correction for the cell's size, mostly for the ions' polarisation beyond it. The motion and its forces are only those within the cell. By the forces that set off that motion, the phonons' mean energy is 27 meV, and so the Huang–Rhys factor is 11. That makes the band 0.21 eV wide at half its height in the cold, and 0.30 eV at 300 K. The two states' parabolas cross 3.7 eV up, which is the classical barrier to capture without light. Any error in HSE06's gap passes into these energies.", "With the Fermi level less than 1.45 eV below the conduction-band bottom its energy is below zero, so it would form until it had pushed the Fermi level back.", "Only the nearest neighbours are listed, so longer bonds may be left out. HSE06 often makes so wide a gap too narrow, by a few tenths of an eV or, in the widest, by over 2 eV, so levels may lie further from one edge or both than is given, and one just inside the true gap may be missed. The edges' error also passes into the formation energies of charged states, and of those with a shallow or localised carrier."]}, "run_times": {"this_property": ["Our DFT code, r²SCAN single point (24 atoms, 36 k-points): 24 s on 4 vCPUs (Intel Xeon).", "Our DFT code, HSE06 single point with band energies (24 atoms, 36 k-points, bands at 2 k-points): 3.7 min on 16 vCPUs (Intel Xeon).", "Our DFT code, r²SCAN single point with band energies (24 atoms, 45 k-points, bands at 4 k-points): 35 s on 4 vCPUs (Intel Xeon).", "Our DFT code, r²SCAN DFPT Γ-point phonons, permittivity and Born charges with their ground state (24 atoms, 45 k-points, further k-points of its own for the field's response): 1.9 min on 16 vCPUs (AMD EPYC).", "pydefect, finite-size charge corrections, 13 runs: 2 to 6 s each on 4 vCPUs (AMD EPYC), summing to 44 s.", "Its runs, timed or not, include those on the perfect crystal, and any on an element, but not those behind its hull of competing phases."]}}